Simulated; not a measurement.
{"formula": "(CS2)(S12)", "space_group": "R-3m", "property": "relaxed structure and formation energy", "method": {"name": "r²SCAN+rVV10", "program": "dft", "known_error": "On crystals of molecules or chains in our tests, it missed measured formation enthalpies by 0.07 eV per atom and volumes by 3% on average. Its competing phases and elements may have used any of our builds. Put on one zero, their energies agreed within 0.13 meV per atom in nine of ten, but about one magnetic run in fifty ended in another state."}, "notes": ["A learned potential took the relaxation's first steps, and DFT finished it. No distortion of lower symmetry was looked for, except any that an order of spins or orbitals brings, so the crystal may be unstable against one.", "The hull is built from a list of measured and predicted phases of these elements, in the same method. Most of those were relaxed by a learned potential and then loosely by DFT, which in a few left the potential's cell as it was.", "The cohesive energy is relative to free atoms, and not to free molecules.", "A label such as S1 counts that element's sites, in the structure's order.", "Our list of phases has no other structure of this formula, so none was compared.", "In a crystal of molecules, the gap in r²SCAN+rVV10 was typically 35 to 45% narrower than by G₀W₀ in our tests."], "values": {"formation_energy_eV_per_atom": 0.065, "energy_above_hull_meV_per_atom": 65, "cohesive_energy_eV_per_atom": 3.32, "band_gap_eV": 2.54, "gap_is_direct": false, "least_direct_gap_eV": 2.73, "density_g_per_cm3": 2.01, "volume_Å3_per_atom": 25.36, "magnetic_order": "none", "dimensions_of_bonding": 0, "is_polar": false, "nearest_neighbours_Å": {"C–S": 1.55, "S–S": 2.06}, "neighbours": {"C": "2 S at 1.55 Å (180° apart)", "S1": "1 C at 1.55 Å", "S2": "2 S at 2.06 Å (107° apart)", "S3": "2 S at 2.06 Å (107° apart)"}, "lowest_mixture_of_other_formulas": [{"formula": "S", "share_of_atoms": 0.933}, {"formula": "C", "share_of_atoms": 0.067}], "energy_above_that_mixture_meV_per_atom": 65}, "measured": ["Measured at an unlisted temperature: a = 10.668 Å and c = 11.551 Å (Steidel et al., Zeitschrift für anorganische und allgemeine Chemie 476, 171, 1981; COD 1539123). The relaxed volume is 0.2% larger. In the measured cell, the relaxed fractional coordinates put every atom within 0.04 Å of its measured place.", "Measured: volume 25.30 Å³/atom (diffraction)."], "structure": {"cell": {"a": 10.688, "c": 11.537}, "sites": [["C", "3a", 0, 0, 0], ["S", "6c", 0, 0, 0.1347], ["S", "18g", 0.3091, 0, 0.5], ["S", "18h", 0.1299, 0.8701, 0.5991]], "relaxed_in": "r²SCAN+rVV10", "before_relaxation": {"source": "a measured one from the Crystallography Open Database", "space_group": "R-3m", "cell": {"a": 10.668, "c": 11.551}, "sites": [["C", "3a", 0, 0, 0], ["S", "6c", 0, 0, 0.1339], ["S", "18g", 0.3072, 0, 0.5], ["S", "18h", 0.1281, 0.8719, 0.5992]]}}, "notes_on_the_results": {"notes": ["The strongest bonds, judged by their lengths, form separate S₁₂ and CS₂ groups, and the shortest contact between those is S–S at 3.45 Å. That joins two of one kind of part, and not parts of different kinds.", "The formation energy is relative to graphite and orthorhombic S₈.", "No moments survive from a start with parallel spins.", "The band gap is indirect, from the zone-boundary point k = (0.5, 0.5, 0) to the zone-boundary point k = (0, 1, 0.5). The least direct gap lies at the zone-boundary point k = (0.5, 0.5, 0). Here k is in the reciprocal axes of the conventional cell."]}, "run_times": {"relaxation_and_ground_state": ["r²SCAN+rVV10 single point (15 atoms, 3×3×3 k-mesh, spin-polarised): 8 s on 4 vCPUs (Intel Xeon 6975P-C).", "r²SCAN+rVV10 relaxation (15 atoms, 3×3×3 k-mesh, 7 steps): 10 s on 4 vCPUs (Intel Xeon 6975P-C).", "r²SCAN+rVV10 relaxation (15 atoms, 5×5×5 k-mesh, 2 steps): 5 s on 16 vCPUs (AMD EPYC).", "r²SCAN+rVV10 single point with band energies, 2 runs (15 atoms, 32 k-points): 11 s (bands at 43 k-points) and 12 s (bands at 35 k-points) on 4 vCPUs.", "Together these used 4.1 vCPU-minutes."]}}